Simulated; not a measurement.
{"formula": "Ag2Bi2O2SeS", "space_group": "P4mm", "property": "relaxed structure and formation energy", "method": {"name": "r²SCAN", "program": "dft", "known_error": "On compounds other than oxides and halides in our tests, it missed measured formation enthalpies by 0.06 eV per atom and volumes by 1.6% on average. Its competing phases and elements may have used any of our builds. Put on one zero, their energies agreed within 0.13 meV per atom in nine of ten, but about one magnetic run in fifty ended in another state."}, "notes": ["A learned potential took the relaxation's first steps, and DFT finished it. No distortion of lower symmetry was looked for, except any that an order of spins or orbitals brings, so the crystal may be unstable against one.", "The values with spin–orbit coupling rest on a further run, with no atom moved. All the others leave it out. In our tests on four compounds of Pb, formation energies lay 0.12 eV per atom below measured enthalpies on average without the coupling, and 0.03 below with it.", "The hull is built from a list of measured and predicted phases of these elements, in the same method. Most of those were relaxed by a learned potential and then loosely by DFT, which in a few left the potential's cell as it was.", "In our tests the cohesive energies of 22 transition metals missed by 0.4 eV per atom on average, and a compound carries its elements' errors in proportion.", "Without spin–orbit coupling, which lowers free atoms of Tl, Pb, Bi and Po, the cohesive energy is too high.", "A label such as Bi1 counts that element's sites, in the structure's order.", "Our list of phases has no other structure of this formula, so none was compared.", "Its two gaps alone don't show whether spin–orbit coupling has inverted the bands.", "r²SCAN puts Cu's and Ag's filled d levels too high, so such a compound's gap is typically 0.6 to 1.1 eV too narrow, and can close.", "With spin–orbit coupling a gap in r²SCAN is usually too narrow, unless the bands are inverted, so it needn't be nearer the real one than the gap without."], "structure": {"cell": {"a": 3.967, "c": 9.389}, "sites": [["Ag", "2c", 0.5, 0, 0], ["Bi", "1a", 0, 0, 0.356], ["Bi", "1b", 0.5, 0.5, 0.6194], ["O", "2c", 0.5, 0, 0.4865], ["Se", "1a", 0, 0, 0.7914], ["S", "1b", 0.5, 0.5, 0.1914]], "relaxed_in": "r²SCAN", "before_relaxation": {"source": "a calculated one from the Open Quantum Materials Database", "space_group": "P4mm", "cell": {"a": 3.999, "c": 9.336}, "sites": [["Ag", "2c", 0.5, 0, 0], ["Bi", "1a", 0, 0, 0.3537], ["Bi", "1b", 0.5, 0.5, 0.6222], ["O", "2c", 0.5, 0, 0.4865], ["Se", "1a", 0, 0, 0.79], ["S", "1b", 0.5, 0.5, 0.1909]]}}, "values": {"formation_energy_eV_per_atom": -0.71, "energy_above_hull_meV_per_atom": 6, "cohesive_energy_eV_per_atom": 3.39, "band_gap_eV": 0.79, "gap_is_direct": false, "least_direct_gap_eV": 1.04, "density_g_per_cm3": 8.73, "volume_Å3_per_atom": 18.47, "magnetic_order": "none", "formation_energy_with_spin_orbit_eV_per_atom": -0.598, "band_gap_with_spin_orbit_eV": 0.55, "least_direct_gap_with_spin_orbit_eV": 0.76, "dimensions_of_bonding": 3, "is_polar": true, "nearest_neighbours_Å": {"Bi–O": 2.33, "Ag–S": 2.68, "Ag–Se": 2.79}, "neighbours": {"Ag": "2 S at 2.68 Å, 2 Se at 2.79 Å and 4 Ag at 2.81 Å [AgS₂Se₂ tetrahedron, angles 91 to 118°]", "Bi1": "4 O at 2.33 Å and 4 S at 3.20 Å", "Bi2": "4 O at 2.34 Å and 4 Se at 3.24 Å", "O": "4 Bi (2 at 2.33 and 2 at 2.34 Å)", "Se": "4 Ag at 2.79 Å and 4 Bi at 3.24 Å", "S": "4 Ag at 2.68 Å and 4 Bi at 3.20 Å"}, "shortest_distances_of_other_pairs_Å": {"Bi–Bi": 3.74, "Ag–Bi": 3.89}, "lowest_mixture_of_other_formulas": [{"formula": "AgBiOS", "space_group": "Pcca", "share_of_atoms": 0.5, "formation_energy_eV_per_atom": -0.719, "structure_is_from": "our own calculations"}, {"formula": "AgBiOSe", "space_group": "P4/nmm", "share_of_atoms": 0.5, "formation_energy_eV_per_atom": -0.713, "structure_is_from": "Alexandria"}], "energy_above_that_mixture_meV_per_atom": 6}, "notes_on_the_results": {"notes": ["Through its 2 Se and 2 S, Ag shares edges with 4 Ag and 4 Bi, and corners with 4 Ag (Ag–Se/S–Ag 91 to 96°) and 8 Bi. Through its 4 O and 4 S, Bi1 shares faces with 4 Bi, edges with 4 Ag and 4 Bi, and corners with 8 Ag and 4 Bi. Through its 4 O and 4 Se, Bi2 shares faces with 4 Bi, edges with 4 Ag and 4 Bi, and corners with 8 Ag and 4 Bi.", "The strongest bonds, judged by their lengths, form layers, but the longer bonds between those, of which the shortest is Bi–S at 3.20 Å, add up to enough for the network to count as three-dimensional. They wouldn't if all were about 0.1 Å longer, so calling it three-dimensional says little about how firmly the layers hold.", "The formation energy is relative to fcc Ag, rhombohedral Bi, O₂ molecules, trigonal Se and orthorhombic S₈.", "No moments survive from a start with parallel spins.", "The band gap is indirect, from a point near k = (0.19, 0.19, 0) to Z. The least direct gap lies at Z. Here k is in the reciprocal axes of the conventional cell."]}, "run_times": {"relaxation_and_ground_state": ["The learned potential PET-MAD, first guess at the structure, which DFT may not use (8 atoms): 20 s on 4 vCPUs (AMD EPYC).", "r²SCAN single point, 3 runs (8 atoms): from 11 s (100 k-points) to 18 s (256 k-points) on 4 vCPUs (AMD EPYC), summing to 44 s.", "r²SCAN relaxation, 2 runs (8 atoms): 27 s (128 k-points, 7 steps) and 41 s (256 k-points, 5 steps) on 4 vCPUs (AMD EPYC).", "r²SCAN single point with band energies, 2 runs (8 atoms, 144 k-points): 13 s (bands at 29 k-points) and 29 s (bands at 104 k-points) on 4 vCPUs (AMD EPYC).", "r²SCAN+SOC single point with band energies (8 atoms, 100 k-points, bands at 11 k-points): 26 s on 4 vCPUs (AMD EPYC).", "r²SCAN+SOC single point with band energies (8 atoms, 100 k-points, with a search for the band edges over many further k-points): 29 s on 16 vCPUs (Intel Xeon).", "Together these used 21 vCPU-minutes."]}}